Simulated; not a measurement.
{"formula": "Fe3C", "space_group": "Pnma", "property": "relaxed structure and ground state", "method": {"name": "optB88-vdW", "program": "VASP 6.6.1", "in_general": "The crystal is relaxed with density functional theory in VASP, a plane-wave PAW code, using optB88-vdW, a nonlocal van der Waals functional, with spin. DFT starts from a learned potential's guess (PET-MAD or PET-OMat) where that lies near the starting structure, and from the starting structure too where the guess goes far. A few collinear magnetic orders are tried wherever a moment survives, and the relaxation keeps the starting symmetry unless such an order lowers it. All this is at 0 K, for perfectly ordered crystals, without zero-point energy, spin–orbit coupling or a Hubbard U. VASP gives the energies, forces and stresses, and our own optimiser moves the atoms and the cell, with the stress corrected for the finite cutoff.", "caveats": ["This functional's exchange is a GGA's, which makes a magnetic insulator's gap far too narrow, or closes it. In our test rev-vdW-DF2 gave NiCl₂ 1.0 eV, where HSE06 gave 4.2."]}, "notes": ["This functional's exchange is a GGA's, which makes a magnetic insulator's gap far too narrow, or closes it. In our test rev-vdW-DF2 gave NiCl₂ 1.0 eV, where HSE06 gave 4.2."], "values": {"volume_Å3_per_atom": 9.42, "density_g_per_cm3": 7.91, "formation_energy_eV_per_atom": 0.041, "band_gap_eV": 0.0, "magnetic_order": "ferromagnetic", "net_spin_moment_μB_per_formula_unit": 5.46, "largest_atomic_spin_moment_μB": 1.83}, "structure": {"cell": {"a": 5.015, "b": 6.716, "c": 4.477}, "sites": [["Fe", "4c", 0.0349, 0.25, 0.1633], ["Fe", "8d", 0.177, 0.0678, 0.6688], ["C", "4c", 0.3766, 0.25, 0.9377]], "relaxed_in": "optB88-vdW", "starting_structure": "a measured one from the Crystallography Open Database", "before_relaxation": {"space_group": "Pnma", "cell": {"a": 5.092, "b": 6.741, "c": 4.527}, "sites": [["Fe", "4c", 0.0388, 0.25, 0.1578], ["Fe", "8d", 0.1834, 0.0689, 0.6656], ["C", "4c", 0.3764, 0.25, 0.9426]]}}, "measured": ["Measured at an unlisted temperature: a = 5.092 Å, b = 6.741 Å and c = 4.527 Å (Fruchart et al., Journal of Solid State Chemistry, 1984; COD 1008725). The relaxed volume is 3.0% smaller. In the measured cell, the relaxed fractional coordinates put every atom within 0.04 Å of its measured place."], "notes_on_the_results": {"notes": ["Relaxed Fe₃C: space group Pnma, 16 atoms in the primitive cell, 9.42 Å³ per atom, 7.91 g/cm³", "Neighbours: Fe1 has 2 C at 1.95 and 1.99 Å (144° apart) and 12 Fe at 2.50 to 2.67 Å. Fe2 has 3 C (1 at 1.99, 1 at 2.00 and 1 at 2.39 Å, the nearest two 98° apart) and 11 Fe at 2.45 to 2.67 Å. C has 8 Fe (6 at 1.95 to 2.00 and 2 at 2.39 Å).", "Formation energy: 0.041 eV per atom, from ferromagnetic bcc Fe (space group Im-3m) and graphite (space group P6_3/mmc).", "Magnetism: ferromagnetic, with a net moment of 5.46 μB per formula unit (μ₀M = 1.687 T). The moments within atomic spheres, whose radii are about 0.4 of each atom's shortest bond and so grow with it, are Fe1 1.83, Fe2 1.76, C −0.13 μB.", "This is the lowest state found from 16 collinear starts. On the structure relaxed from parallel spins, rougher runs with fewer k-points give the states these energies in meV per Fe, by the share of pairs that are opposed: parallel, 0; none of Fe2–Fe2 at 2.44 Å, all of Fe1–Fe2 at 2.50 Å, all of Fe2–Fe2 at 2.51 Å and all at 2.53 Å (1.2 to 1.5 μB on Fe), +82; none of Fe2–Fe2 at 2.44 Å, none of Fe1–Fe2 at 2.50 Å, all of Fe2–Fe2 at 2.51 Å and all at 2.53 Å, +84; all of Fe2–Fe2 at 2.44 Å, half of Fe1–Fe2 at 2.50 Å, none of Fe2–Fe2 at 2.51 Å and none at 2.53 Å, +85. With each relaxed and with the full k-points, the best other state lies 64 meV per Fe higher. The list leaves out further states, from +88 up.", "Band gap (optB88-vdW): none, so it is a metal. The density of states at the Fermi level, averaged over about 0.1 eV, is 0.76 per eV per atom. Its spin polarisation is 20%, in favour of the minority spin."]}, "run_times": {"this_calculation": ["VASP, optB88-vdW single point, 19 runs: from 67 s (16 atoms, 36 k-points, spin-polarised, light settings) to 24 min (32 atoms, 80 k-points, spin-polarised, light settings) on 32 vCPUs, summing to 1.7 h.", "The learned potential PET-OMat, finite-difference Hessian to precondition DFT's relaxation, 3 runs (16 atoms): 9 to 15 s each on 4 vCPUs (AMD EPYC), summing to 37 s.", "VASP, optB88-vdW relaxation, 3 runs (16 atoms, spin-polarised): from 11 min (144 k-points, 5 steps) to 22 min (320 k-points, 5 steps) on 32 vCPUs (AMD EPYC), summing to 45 min.", "VASP, optB88-vdW single point with band energies (16 atoms, 320 k-points, bands at 165 k-points, spin-polarised): 17 min on 32 vCPUs (AMD EPYC).", "Together these used 89 vCPU-hours."]}}